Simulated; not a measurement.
{"material": "VZn₃ on AlN(000-1)", "family": "contacts to nitride semiconductors", "design": {"semiconductor": "AlN", "face": "(000-1)", "contact": "VZn3"}, "name": "VZn₃ on AlN(000-1)", "semiconductor": "AlN", "semiconductor_face": "(000-1)", "contact": "VZn3", "contact_structure": "relaxed from COD 1527225", "contact_space_group": "Pm-3m", "spin": "none, so any magnetic order is left out", "terminating_element": null, "segregated_element": null, "method": "Periodic cells of alternating semiconductor and contact, each with two interfaces and its own orientation of the contact, which takes the strain. The learned potential PET-MAD chose each cell's endings and arrangement. Our DFT code then relaxed all but the semiconductor's middle in r²SCAN (PAW, 480 eV). A barrier joins r²SCAN's Fermi level to the bulk's HSE06 band edges through the electrostatic potential in that middle, with spin–orbit coupling in the valence edge. It is the named face's, and the interface energy is the mean of that face's and the opposite one's. The interface energy is against the bulk semiconductor and the strained contact, whose strain energy is the learned potential's, at the chemical potentials given, which are in the middle of any range that is left free, and against the pure element for any added atoms. That with no reservoir has each cell at the potentials that favour it least, of those that the two crystals allow. A relaxation has settled once its forces are under 0.12 eV/Å and the next step promises under 0.03 eV, or once they are under 0.35 eV/Å and two steps have gained under 0.03 eV.", "check_against_measurements": {"summary": "This method failed its comparison with measurements on such contacts. Against published electron barriers of 13 contacts on GaN and AlN, it was 1.16 eV off (root mean square), though studies of n-type and p-type layers differ by more than that among themselves. Within one study, the difference between two contacts was 1.00 eV off, which is worse than the 0.42 eV of predicting none. AlGaN₂, BN, most compounds and interface energies are unchecked. That comparison came before the search was made to favour stoichiometric faces, and a rerun of most of its cases was still worse than predicting none. The calculated gaps of GaN and AlN are 3.15 and 5.61 eV, against a measured 3.43 (Liu et al., MRS Proceedings) and 6.02 (Physical Review B 82, 075208, 2010). So these values are this method's, and aren't known to be a real contact's.", "properties": {}}, "notes": ["with one cell, the barrier is that of the arrangement found, and another search could give a different one", "on this polar face the barrier is rough, as the potential's slope in the semiconductor's middle is followed in a straight line to the face", "every interface is clean and at 0 K; the search lets the outer 3 to 4 Å of each crystal mix, which for a reactive metal can take up most or all of the contact, as that may be only 11 Å thick", "the search is short and can miss the lowest arrangement, and the barriers have no image lowering or band bending", "the k-mesh is shifted to leave out the zone's centre, so states at a band's very edge aren't sampled; a negative barrier means that the Fermi level lies in the band, and its size is rough", "VASP supplied the band edges' small steps from the k-mesh to the true extrema, and the spin–orbit shift", "in choosing the cells, any more or less N than a stoichiometric face has was priced at whichever end of the semiconductor's range of chemical potentials favours it least", "the search could add or remove outer atoms, so the element that meets the contact needn't be the one that usually ends this face"], "electron_barrier_eV": 3.27, "hole_barrier_eV": 2.34, "hse06_band_gap_eV": 5.61, "interface_energy_J_per_m2": 1.6, "interface_energy_with_no_reservoir_J_per_m2": 1.73, "values_are": "means over the cells", "cells_without_a_result": 0, "barrier_standard_error_eV": 0.27, "barrier_standard_error_is": "from the 0.27 eV by which such a contact's cells usually scatter", "chemical_potentials_against_the_elements_eV": {"Al": -1.63, "N": -1.63, "V": -0.17, "Zn": -0.06}, "cells": [{"contact_face": "(111)", "contact_strains_percent": [0.6, 0.6], "area_angstrom2": 25.1, "formula": "Al27N27V5Zn22", "electron_barrier_eV": 3.27, "hole_barrier_eV": 2.34, "interface_energy_J_per_m2": 1.6, "rough_electron_barrier_at_the_opposite_face_eV": 2.21, "k_mesh": [6, 6, 1], "largest_force_eV_per_angstrom": 0.014, "relaxation_settled": true, "thickest_mixed_layer_angstrom": 0.0, "contact_atoms": 27, "contact_atoms_over_3.6_angstrom_from_the_semiconductors": 20, "structure_from_the_learned_potential": {"lattice_angstrom": [[4.659, 2.69, 0.0], [-4.659, 2.69, 0.0], [-3.098, -0.001, 37.96]], "species": ["Zn", "Zn", "Zn", "V", "Zn", "Zn", "Zn", "Zn", "Al", "Al", "Al", "N", "N", "N", "Al", "Al", "Al", "N", "N", "N", "Al", "Al", "Al", "N", "N", "N", "Al", "Al", "Al", "N", "N", "N", "Al", "Al", "Al", "N", "N", "N", "Al", "Al", "Al", "N", "N", "N", "Al", "Al", "Al", "N", "N", "N", "Al", "Al", "Al", "N", "N", "N", "Al", "Al", "Al", "N", "N", "N", "Zn", "Zn", "Zn", "V", "Zn", "Zn", "Zn", "V", "Zn", "Zn", "Zn", "V", "Zn", "Zn", "Zn", "V", "Zn", "Zn", "Zn"], "cartesian_positions_angstrom": [[0.789, 4.003, -14.976], [3.067, 2.704, -14.973], [0.798, 1.384, -14.973], [-1.554, 2.697, -14.976], [0.0, 5.386, -12.933], [2.29, 4.058, -12.699], [-0.008, 2.657, -12.695], [-2.3, 4.061, -12.695], [4.66, 2.688, -10.282], [1.555, 2.69, -10.252], [-1.553, 2.689, -10.229], [3.112, 3.583, -9.668], [1.549, 0.894, -9.668], [0.0, 3.59, -9.668], [3.108, 3.585, -7.74], [0.001, 3.59, -7.74], [1.55, 0.896, -7.74], [-1.552, 2.69, -7.182], [1.553, 2.69, -7.18], [0.0, 5.38, -7.176], [-1.552, 2.69, -5.263], [0.0, 0.0, -5.261], [1.554, 2.689, -5.263], [1.554, 0.896, -4.691], [-1.554, 0.897, -4.691], [0.001, 3.586, -4.691], [1.553, 0.897, -2.781], [-1.553, 0.897, -2.781], [0.0, 3.586, -2.781], [-1.553, 2.69, -2.193], [0.0, 0.0, -2.193], [1.553, 2.69, -2.193], [-1.553, 2.69, -0.294], [0.0, 0.0, -0.294], [1.553, 2.69, -0.294], [1.553, 0.897, 0.294], [-1.553, 0.897, 0.294], [0.0, 3.586, 0.294], [1.553, 0.897, 2.193], [-1.553, 0.897, 2.193], [0.0, 3.586, 2.193], [-1.553, 2.69, 2.781], [0.0, 0.0, 2.781], [1.553, 2.69, 2.781], [-1.552, 2.69, 4.681], [0.001, 0.0, 4.677], [1.554, 2.69, 4.677], [1.551, 0.897, 5.276], [-1.552, 0.894, 5.276], [0.002, 3.587, 5.276], [0.004, 3.589, 7.169], [3.107, 3.582, 7.169], [1.549, 0.899, 7.17], [-1.552, 2.689, 7.756], [1.553, 2.69, 7.779], [4.659, 2.69, 7.783], [-1.551, 2.689, 9.628], [1.555, 2.689, 9.674], [0.002, -0.0, 9.681], [0.0, 3.583, 10.249], [1.557, 0.896, 10.249], [-1.555, 0.898, 10.249], [-0.235, 3.425, 12.169], [-2.846, 3.462, 12.169], [-1.573, 1.182, 12.169], [-1.548, 2.69, 14.259], [0.821, 4.082, 14.291], [0.721, 1.359, 14.29], [3.129, 2.634, 14.291], [0.007, 0.0, 16.498], [0.013, 2.692, 16.459], [2.332, 1.351, 16.46], [-2.325, 1.342, 16.46], [1.559, 2.691, 18.646], [-3.099, 2.692, 18.639], [-0.77, 1.347, 18.639], [-0.771, 4.039, 18.64], [-1.546, 2.693, 20.791], [3.111, 2.694, 20.825], [0.784, 4.037, 20.826], [0.784, 1.352, 20.826]]}, "structure_relaxed_in_r2scan": {"lattice_angstrom": [[4.659, 2.69, 0.0], [-4.659, 2.69, 0.0], [-3.081, -0.005, 37.977]], "species": ["Zn", "Zn", "Zn", "V", "Zn", "Zn", "Zn", "Zn", "Al", "Al", "Al", "N", "N", "N", "Al", "Al", "Al", "N", "N", "N", "Al", "Al", "Al", "N", "N", "N", "Al", "Al", "Al", "N", "N", "N", "Al", "Al", "Al", "N", "N", "N", "Al", "Al", "Al", "N", "N", "N", "Al", "Al", "Al", "N", "N", "N", "Al", "Al", "Al", "N", "N", "N", "Al", "Al", "Al", "N", "N", "N", "Zn", "Zn", "Zn", "V", "Zn", "Zn", "Zn", "V", "Zn", "Zn", "Zn", "V", "Zn", "Zn", "Zn", "V", "Zn", "Zn", "Zn"], "cartesian_positions_angstrom": [[0.769, 4.011, -15.002], [3.067, 2.705, -14.994], [0.783, 1.373, -15.003], [-1.572, 2.696, -15.012], [-0.004, 5.385, -12.922], [2.3, 4.082, -12.752], [-0.043, 2.657, -12.748], [-2.297, 4.041, -12.756], [4.661, 2.69, -10.297], [1.554, 2.69, -10.273], [-1.552, 2.689, -10.259], [3.109, 3.58, -9.662], [1.549, 0.899, -9.663], [0.005, 3.591, -9.663], [3.107, 3.584, -7.754], [0.003, 3.588, -7.755], [1.552, 0.898, -7.754], [-1.552, 2.69, -7.176], [1.554, 2.69, -7.171], [0.001, 5.38, -7.17], [-1.552, 2.69, -5.269], [0.001, -0.0, -5.266], [1.554, 2.69, -5.267], [1.554, 0.897, -4.685], [-1.552, 0.897, -4.685], [0.0, 3.586, -4.685], [1.553, 0.897, -2.781], [-1.553, 0.897, -2.781], [0.0, 3.586, -2.781], [-1.553, 2.69, -2.193], [0.0, 0.0, -2.193], [1.553, 2.69, -2.193], [-1.553, 2.69, -0.294], [0.0, 0.0, -0.294], [1.553, 2.69, -0.294], [1.553, 0.897, 0.294], [-1.553, 0.897, 0.294], [0.0, 3.586, 0.294], [1.553, 0.897, 2.193], [-1.553, 0.897, 2.193], [0.0, 3.586, 2.193], [-1.553, 2.69, 2.781], [0.0, 0.0, 2.781], [1.553, 2.69, 2.781], [-1.553, 2.69, 4.687], [-0.0, 0.0, 4.684], [1.552, 2.69, 4.685], [1.551, 0.897, 5.267], [-1.552, 0.895, 5.267], [0.0, 3.588, 5.267], [0.004, 3.59, 7.173], [3.106, 3.582, 7.172], [1.547, 0.898, 7.173], [-1.553, 2.69, 7.74], [1.553, 2.69, 7.756], [4.658, 2.69, 7.766], [-1.554, 2.689, 9.631], [1.552, 2.69, 9.669], [-0.001, 0.0, 9.685], [0.001, 3.582, 10.225], [1.555, 0.9, 10.225], [-1.558, 0.897, 10.226], [-0.23, 3.393, 12.157], [-2.825, 3.486, 12.158], [-1.61, 1.188, 12.159], [-1.554, 2.691, 14.26], [0.829, 4.087, 14.256], [0.714, 1.364, 14.26], [3.126, 2.625, 14.262], [0.009, 0.004, 16.471], [0.012, 2.695, 16.442], [2.333, 1.351, 16.442], [-2.323, 1.341, 16.442], [1.566, 2.692, 18.625], [-3.091, 2.692, 18.622], [-0.766, 1.348, 18.625], [-0.767, 4.037, 18.625], [-1.542, 2.692, 20.799], [3.117, 2.692, 20.802], [0.788, 4.034, 20.799], [0.789, 1.35, 20.799]]}}], "notes_on_the_results": {"notes": ["the search could add or remove atoms at the chemical potentials given, as if from a reservoir, and the interface energy includes what that gained; had the two crystals been their only source, with pure elements left over, the same cells would give 1.73 J/m², or less if those elements reacted in turn"]}, "run_times": ["structure search with the learned potential PET-MAD, 2 runs (81 to 131 atoms): 526 to 964 s each on 16 vCPUs (AMD EPYC).", "r²SCAN relaxation in our DFT code (81 atoms): 199 s on 16 vCPUs (AMD EPYC).", "r²SCAN single point in our DFT code (81 atoms): 291 s on 16 vCPUs (AMD EPYC)."]}